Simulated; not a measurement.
{"formula": "Ir4Sn3Si", "space_group": "Pm", "property": "Bader charges", "method": {"name": "r²SCAN, with Bader's analysis of the density", "program": "our DFT code", "known_error": "In our tests on over 100 crystals, our DFT code's and VASP's mean charges of an element differed by 0.01 e in the median, and by about 0.3 e at most, in perchlorates, where our DFT code's match a calculation with all the electrons."}, "notes": ["Sites are numbered by element in the order of the structure's list, and are given only where an element's atoms differ by 0.05 e or more.", "A Bader charge is not an oxidation state: in a salt it's usually smaller, and in an alloy it also counts how the atoms share the space.", "Our own script averages the atoms' charges, and gives any maximum of the density on a bond between two like atoms of a non-metal or metalloid to those atoms.", "Electrons between the atoms, as in an electride, count as an atom's unless the density has a maximum there.", "The values leave out spin–orbit coupling."], "structure": {"cell": {"a": 5.702, "b": 3.857, "c": 6.585, "beta": 90.39}, "sites": [["Ir", "1a", 0, 0, 0], ["Ir", "1a", 0.4715, 0, 0.9626], ["Ir", "1b", 0.0018, 0.5, 0.5004], ["Ir", "1b", 0.4722, 0.5, 0.5588], ["Sn", "1a", 0.2716, 0, 0.3323], ["Sn", "1a", 0.7651, 0, 0.6591], ["Sn", "1b", 0.7117, 0.5, 0.1709], ["Si", "1b", 0.2038, 0.5, 0.8454]], "relaxed_in": "r²SCAN", "starting_structure": "a calculated one from the Open Quantum Materials Database"}, "values": {"mean_charges_e": {"Ir": -0.95, "Sn": 0.9, "Si": 1.09}, "charges_of_unlike_sites_e": {"Ir1": -1.03, "Ir2": -0.86, "Ir3": -0.95, "Ir4": -0.96, "Sn1": 0.93, "Sn2": 0.96, "Sn3": 0.82}, "mean_basin_volumes_Å3": {"Ir": 21.0, "Sn": 16.6, "Si": 11.1}}, "ground_state": {"method": "r²SCAN", "program": "our DFT code", "energy_above_hull_meV_per_atom": 92, "magnetic_order": "none"}, "run_times": {"this_property": ["Our DFT code, r²SCAN single point with Bader charges (8 atoms, 588 k-points): 18 s on 16 vCPUs (AMD EPYC)."]}}